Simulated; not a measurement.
{"formula": "Sc5Zr4Ag", "space_group": "P4/mmm", "property": "electric field gradients and quadrupole couplings", "method": {"name": "r²SCAN", "program": "dft", "known_error": "In our tests on 74 crystals, none a known magnet or with a U, 83 quadrupole couplings lay typically 10% from the measured ones, but small ones can be far off, and in four salts with nearly degenerate d orbitals Fe's Mössbauer splittings were mostly 1.6 to 3 times too large."}, "notes": ["The gradients are for atoms at rest. Vzz is the tensor's principal value of largest size. A coupling is the size of eQVzz/h, for the isotope's tabulated quadrupole moment Q (Stone, IAEA, INDC(NDS)-0833, 2021). A site's number counts its element's sites in the structure's order.", "The gradients are those of the magnetic state, whose order, uneven filling of the orbitals or slight distortion can give a site a gradient or an asymmetry that the structure's symmetry forbids. Where it makes a site's atoms differ, the largest is given. An NQR line leaves out the hyperfine field of that order, which would split it."], "caution": "Some of these results are doubtful; see the notes after them.", "values": {"sites": {"Sc1": {"Vzz_1e21_V_per_m2": -0.27, "asymmetry": 0.0, "Vzz_axis": "along c", "isotope": "45Sc", "quadrupole_coupling_size_MHz": 1.43, "highest_NQR_line_MHz": 0.307}, "Sc2": {"Vzz_1e21_V_per_m2": -0.41, "asymmetry": 0.0, "Vzz_axis": "along c", "isotope": "45Sc", "quadrupole_coupling_size_MHz": 2.17, "highest_NQR_line_MHz": 0.464}, "Sc3": {"Vzz_1e21_V_per_m2": -0.24, "asymmetry": 0.0, "Vzz_axis": "along c", "isotope": "45Sc", "quadrupole_coupling_size_MHz": 1.28, "highest_NQR_line_MHz": 0.274}, "Zr1": {"Vzz_1e21_V_per_m2": 0.92, "asymmetry": 0.0, "isotope": "91Zr", "quadrupole_coupling_size_MHz": 3.91, "highest_NQR_line_MHz": 1.17}, "Zr2": {"Vzz_1e21_V_per_m2": 1.0, "asymmetry": 0.0, "isotope": "91Zr", "quadrupole_coupling_size_MHz": 4.24, "highest_NQR_line_MHz": 1.27}, "Ag": {"Vzz_1e21_V_per_m2": -4.86, "asymmetry": 0.0}}}, "structure": {"cell": {"a": 3.226, "c": 22.099}, "sites": [["Sc", "1a", 0, 0, 0], ["Sc", "2g", 0, 0, 0.2066], ["Sc", "2g", 0, 0, 0.4125], ["Zr", "2h", 0.5, 0.5, 0.1036], ["Zr", "2h", 0.5, 0.5, 0.312], ["Ag", "1d", 0.5, 0.5, 0.5]], "relaxed_in": "r²SCAN", "starting_structure": "a calculated one from the Alexandria database"}, "ground_state": {"method": "r²SCAN", "program": "dft", "energy_above_hull_meV_per_atom": 55, "magnetic_order": "ferrimagnetic", "kind_of_order_is_decided_in_this_method": false}, "notes_on_the_results": {"notes": ["At Zr1, Zr2 and Ag, a coarser mesh of k-points may change the gradient by up to a quarter, or by 0.04 × 10²¹ V/m² where it is small.", "The remaining notes are on the crystal's structure and ground state.", "DFT often gives a metal weak moments that the real one lacks, so this one's may not be real."]}, "run_times": {"this_property": ["r²SCAN single point with electric field gradients, 2 runs (10 atoms, spin-polarised): 39 s (784 k-points) and 92 s (1,764 k-points) on 16 vCPUs (AMD EPYC)."]}}